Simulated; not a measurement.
{"formula": "ZrTeS", "space_group": "P3m1", "property": "one free layer's structure and bands, and the energy to peel it off the crystal", "method": {"name": "r²SCAN+rVV10, with HSE06 for the gap that is marked so", "program": "dft", "known_error": "In our tests its exfoliation energies lay within the wide scatter of measurements for three crystals and 35% under the one measurement for a fourth, the gaps of 11 monolayers were on average a fifth narrower than tunnelling spectra give on a substrate (which itself narrows them), and the ionisation energies of three dichalcogenides were within 0.15 eV of the usual values on a substrate, so that with the narrow gaps their affinities came out 0.4 to 0.6 eV too large, while wide-gap BN's ionisation energy was 1.5 eV too small. Those tests were all without HSE06."}, "notes": ["The layer is polar, so its ionisation energies and affinities are for its lower face and then its upper one, by the heights in its structure.", "The layer's other figures leave out spin–orbit coupling.", "The shortest contact between the crystal's layers is Te–S.", "The layer was relaxed with about 14 Å of vacuum between its images, keeping its symmetry, and wasn't tested for distortions or unstable vibrations. Its cell is converged to about 0.3% by its stress, with any steps made between relaxations in fixed cells.", "The space group and the ground state are the bulk crystal's, as are the sizes of the errors in the later notes, though their warnings about the method hold for the layer too."], "caution": "Some of these results are doubtful; see the notes after them.", "values": {"exfoliation_energy_meV_per_Å2": 18.4, "exfoliation_energy_meV_per_atom": 78, "layer_band_gap_eV": 0.16, "layer_gap_is_direct": false, "layer_least_direct_gap_eV": 0.55, "layer_valence_top_at": "Γ", "layer_conduction_bottom_at": "M", "layer_band_gap_hse06_eV": 0.43, "layer_band_gap_with_spin_orbit_eV": 0.0, "layer_ionisation_energy_eV": [4.92, 4.96], "layer_electron_affinity_eV": [4.76, 4.8], "layer_step_in_vacuum_level_eV": 0.04, "layer_magnetic_order": "none", "layer_thickness_between_outermost_nuclei_Å": 3.18, "layer_strain_when_freed_percent": 0.0, "layer_spacing_in_the_crystal_Å": 6.36, "shortest_contact_between_layers_Å": 3.87}, "structure": {"free_layer": {"layer_group_in_its_standard_setting": "p3m1", "cell": {"a": 3.832, "b": 3.832, "gamma": 120.0}, "columns": ["element", "x", "y", "height_Å"], "atoms": [["Zr", 0.0, 0.0, -0.309], ["Te", 0.6667, 0.3333, 1.59], ["S", 0.3333, 0.6667, -1.59]], "relaxed_in": "r²SCAN+rVV10"}, "bulk_crystal": {"cell": {"a": 3.832, "c": 6.36}, "sites": [["Zr", "1a", 0, 0, 0], ["Te", "1b", "1/3", "2/3", 0.2981], ["S", "1c", "2/3", "1/3", 0.7974]], "relaxed_in": "r²SCAN+rVV10", "starting_structure": "a calculated one, made by putting other elements into a structure from the Materials Project or the Crystallography Open Database and relaxing it with the learned potential PET-OMat"}}, "ground_state": {"method": "r²SCAN+rVV10", "program": "dft", "energy_above_hull_meV_per_atom": 7, "magnetic_order": "none"}, "notes_on_the_results": {"notes": ["Where the edges lie is less sure than the gap, since other valleys may come close.", "In HSE06, by the DFT code, at the same positions and without spin–orbit coupling or a dipole correction, the layer's gap is 0.43 eV, indirect by 0.45 eV. The crystal's gap in HSE06 is 0.28 eV.", "In the DFT code's r²SCAN+rVV10, with no dipole correction, the layer's gap is none, or under 0.05 eV, with spin–orbit coupling and 0.16 eV without. The coupling may have inverted the bands, which wasn't tested.", "The remaining notes are on the crystal's structure and ground state.", "The ground state's bands, in r²SCAN+rVV10, touch or overlap only slightly, and that functional can close a real gap.", "Spin–orbit coupling takes the ground state's density of states at the Fermi level from 0.04 to 0.12 per eV per atom."]}, "run_times": {"this_property": ["r²SCAN+rVV10 single point, 9 runs (3 atoms): from 7 s (64 k-points, cell with vacuum) to 29 s (2,475 k-points) on 4 vCPUs, summing to 2.2 min.", "r²SCAN+rVV10 single point (3 atoms, 2,475 k-points): 21 s on 16 vCPUs (AMD EPYC).", "r²SCAN+rVV10 relaxation in a fixed cell, 2 runs (3 atoms, 225 k-points, cell with vacuum): 9 s (5 steps) and 14 s (4 steps) on 4 vCPUs.", "r²SCAN+rVV10 single point with band energies, 4 runs (3 atoms, 64 k-points, cell with vacuum): from 8 s (bands at 31 k-points) to 11 s (bands at 95 k-points) on 4 vCPUs (AMD EPYC), summing to 38 s.", "HSE06 single point with band energies, 2 runs (3 atoms, 98 k-points, cell with vacuum): 17 s (bands at 2 k-points) and 21 s (bands at 4 k-points) on 16 vCPUs (AMD EPYC).", "HSE06 single point with band energies, 2 runs (3 atoms, 240 k-points): 17 s (bands at 2 k-points) and 21 s (bands at 3 k-points) on 16 vCPUs (Intel Xeon).", "r²SCAN+rVV10+SOC single point with band energies (3 atoms, 98 k-points, bands at 10 k-points, cell with vacuum): 12 s on 4 vCPUs (AMD EPYC).", "Together these used 39 vCPU-minutes."]}}